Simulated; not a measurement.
{"formula": "C19H14NP", "space_group": "P-1", "property": "relaxed structure and formation energy", "method": {"name": "r²SCAN+rVV10", "program": "dft", "known_error": "On molecular and organic crystals with hydrogen in our tests, none with a Hubbard U, it put 14 formation energies 0.1 eV per atom below their measured enthalpies, and made volumes 5% too small, on average. Its competing phases and elements may have used any of our builds. Put on one zero, their energies agreed within 0.13 meV per atom in nine of ten, but about one magnetic run in fifty ended in another state."}, "notes": ["The hull is built from a list of measured and predicted phases of these elements, in the same method. Most of those were relaxed by a learned potential and then loosely by DFT, which in a few left the potential's cell as it was.", "The formation energy leaves out zero-point energy, which matters with so much hydrogen.", "The cohesive energy is relative to free atoms, and not to free molecules.", "An organic compound can lie far above the hull and still keep, since its bonds change only over high barriers.", "The groups are judged by their atoms' distances, and leave out bonds to metals.", "A label such as C1 counts that element's sites, in the structure's order.", "The formation energy is relative to graphite, H₂ molecules, black P (measured enthalpies usually start from red P or else from white P, which lies higher) and N₂ molecules.", "Our list of phases has no other structure of this formula, so none was compared.", "In a crystal of molecules, the gap in r²SCAN+rVV10 was typically 35 to 45% narrower than by G₀W₀ in our tests."], "structure": {"cell": {"a": 8.294, "b": 9.896, "c": 10.26, "alpha": 107.15, "beta": 103.63, "gamma": 108.66}, "sites": [["C", "2i", 0.0109, 0.207, -0.0023], ["C", "2i", 0.0374, 0.5801, 0.383], ["C", "2i", 0.0411, 0.7174, 0.4727], ["C", "2i", 0.0722, 0.3378, 0.9671], ["C", "2i", 0.1045, 0.2083, 0.1304], ["C", "2i", 0.1161, 0.1251, 0.445], ["C", "2i", 0.122, 0.2655, 0.5405], ["C", "2i", 0.1275, 0.5381, 0.7215], ["C", "2i", 0.2259, 0.4708, 0.069], ["C", "2i", 0.2574, 0.341, 0.2326], ["C", "2i", 0.2908, 0.3843, 0.646], ["C", "2i", 0.2899, 0.5203, 0.7361], ["C", "2i", 0.3199, 0.4738, 0.2029], ["C", "2i", 0.3451, 0.0628, 0.8588], ["C", "2i", 0.3635, 0.1807, 0.8085], ["C", "2i", 0.4304, 0.9644, 0.8224], ["C", "2i", 0.4444, 0.8963, 0.3129], ["C", "2i", 0.464, 0.0149, 0.2631], ["C", "2i", 0.4688, 0.2019, 0.7219], ["H", "2i", 0.0002, 0.336, 0.8632], ["H", "2i", 0.0572, 0.1074, 0.1562], ["H", "2i", 0.11, 0.895, 0.082], ["H", "2i", 0.1288, 0.6446, 0.7924], ["H", "2i", 0.163, 0.565, 0.3958], ["H", "2i", 0.1684, 0.8114, 0.5538], ["H", "2i", 0.2714, 0.573, 0.0447], ["H", "2i", 0.2635, 0.0478, 0.9263], ["H", "2i", 0.2941, 0.2549, 0.8359], ["H", "2i", 0.3279, 0.3426, 0.3373], ["H", "2i", 0.362, 0.8815, 0.3799], ["H", "2i", 0.4174, 0.6125, 0.8192], ["H", "2i", 0.3981, 0.0914, 0.2931], ["H", "2i", 0.4147, 0.872, 0.861], ["P", "2i", 0.4958, 0.351, 0.6477], ["N", "2i", 0.1106, 0.0114, 0.3654]], "relaxed_in": "r²SCAN+rVV10", "before_relaxation": {"source": "a measured one from the Crystallography Open Database", "space_group": "P-1", "cell": {"a": 8.417, "b": 9.991, "c": 10.6, "alpha": 107.36, "beta": 104.96, "gamma": 107.85}, "sites": [["C", "2i", 0.0196, 0.2101, 0.0015], ["C", "2i", 0.0299, 0.5794, 0.3789], ["C", "2i", 0.0362, 0.7144, 0.4696], ["C", "2i", 0.0813, 0.3368, 0.971], ["C", "2i", 0.1086, 0.2154, 0.1339], ["C", "2i", 0.1156, 0.126, 0.4444], ["C", "2i", 0.1244, 0.268, 0.5418], ["C", "2i", 0.1332, 0.5348, 0.724], ["C", "2i", 0.2312, 0.4692, 0.0719], ["C", "2i", 0.2582, 0.3477, 0.2356], ["C", "2i", 0.2921, 0.3826, 0.646], ["C", "2i", 0.293, 0.5168, 0.737], ["C", "2i", 0.3216, 0.4767, 0.2055], ["C", "2i", 0.3551, 0.0687, 0.8554], ["C", "2i", 0.3714, 0.1841, 0.8059], ["C", "2i", 0.4379, 0.9705, 0.8198], ["C", "2i", 0.4452, 0.8956, 0.3123], ["C", "2i", 0.4622, 0.0112, 0.2637], ["C", "2i", 0.4714, 0.2031, 0.7214], ["H", "2i", 0.0206, 0.3332, 0.8802], ["H", "2i", 0.067, 0.1281, 0.1549], ["H", "2i", 0.0835, 0.8802, 0.0678], ["H", "2i", 0.1363, 0.627, 0.7868], ["H", "2i", 0.138, 0.5651, 0.3873], ["H", "2i", 0.1486, 0.7946, 0.5391], ["H", "2i", 0.2727, 0.5556, 0.0496], ["H", "2i", 0.2875, 0.0569, 0.9136], ["H", "2i", 0.3137, 0.2507, 0.8298], ["H", "2i", 0.318, 0.3508, 0.3264], ["H", "2i", 0.376, 0.8835, 0.3693], ["H", "2i", 0.4041, 0.5967, 0.8086], ["H", "2i", 0.4051, 0.0782, 0.2878], ["H", "2i", 0.4259, 0.8907, 0.8527], ["P", "2i", 0.4949, 0.3486, 0.647], ["N", "2i", 0.1088, 0.0152, 0.3664]]}}, "values": {"formation_energy_eV_per_atom": 0.06, "energy_above_hull_meV_per_atom": 214, "cohesive_energy_eV_per_atom": 5.3, "band_gap_eV": 2.92, "gap_is_direct": false, "least_direct_gap_eV": 2.93, "density_g_per_cm3": 1.34, "volume_Å3_per_atom": 10.14, "magnetic_order": "none", "covalent_groups_of_non_metals_per_formula_unit": {"C19H14NP": 1}, "dimensions_of_bonding": 0, "is_polar": false, "nearest_neighbours_Å": {"C–H": 1.08, "C–N": 1.16, "C–C": 1.38, "C–P": 1.82}, "neighbours": {"C1, C2, C3, C4, C5, C8, C9, C10, C12, C14, C15, C16, C17 and C18": "1 H at 1.08 to 1.09 Å and 2 C at 1.38 to 1.40 Å (C–C–C 120 to 121°)", "C6": "1 N at 1.16 Å and 1 C at 1.42 Å (N–C–C 179°)", "C7": "3 C (1 at 1.40, 1 at 1.41 and 1 at 1.42 Å)", "C11, C13 and C19": "2 C at 1.39 to 1.41 Å (118 to 119° apart) and 1 P at 1.82 to 1.83 Å", "H1, H2, H3, H4, H5, H6, H7, H8, H9, H10, H11, H12, H13 and H14": "1 C at 1.08 to 1.09 Å", "P": "3 C (1 at 1.82 and 2 at 1.83 Å)", "N": "1 C at 1.16 Å"}, "lowest_mixture_of_other_formulas": [{"formula": "CH4", "space_group": "I-43m", "share_of_atoms": 0.482, "formation_energy_eV_per_atom": -0.258, "structure_is_from": "the Materials Project"}, {"formula": "C", "share_of_atoms": 0.446}, {"formula": "PN2H", "space_group": "P2_12_12_1", "share_of_atoms": 0.057, "formation_energy_eV_per_atom": -0.521, "structure_is_from": "the Materials Project"}, {"formula": "P", "share_of_atoms": 0.014}], "energy_above_that_mixture_meV_per_atom": 214}, "measured": ["Measured at 150 K: a = 8.417 Å, b = 9.991 Å, c = 10.600 Å, α = 107.36°, β = 104.96° and γ = 107.85° (Reis et al., New Journal of Chemistry, 2011; COD 7052781). The relaxed volume is 5.0% smaller. In the measured cell, the relaxed fractional coordinates put every atom but H within 0.11 Å of its measured place, and every H within 0.28 Å. A measured place of H is often rough, above all where it was found with X-rays, which hardly see H and put it too near the atom that it is bonded to."], "notes_on_the_results": {"notes": ["DFT reaches this structure both by itself and after a learned potential has taken the relaxation's first steps. No distortion of lower symmetry was looked for, except any that an order of spins or orbitals brings, so the crystal may be unstable against one.", "Its volume ends 5% smaller than in the measured structure from which it began. The calculation leaves out thermal and zero-point expansion.", "The strongest bonds, judged by their lengths, form separate C₁₉H₁₄PN groups, and the shortest contact between those is H–H at 2.23 Å. Between atoms other than H it is C–C at 3.28 Å.", "No moments survive from a start with parallel spins.", "The band gap is indirect, from the zone-boundary point k = (0, 0.5, −0.5) to the zone-boundary point k = (0, 0, 0.5). The least direct gap lies at Γ. Here k is in the reciprocal axes of the conventional cell."]}, "run_times": {"relaxation_and_ground_state": ["The learned potential PET-MAD, first guess at the structure, which DFT may not use (70 atoms): 41 s on 4 vCPUs (Intel Xeon).", "r²SCAN+rVV10 single point, 2 runs (70 atoms, 18 k-points, spin-polarised): 23 to 27 s each on 16 vCPUs.", "r²SCAN+rVV10 relaxation, 3 runs (70 atoms): from 16 s (12 k-points, 8 steps) to 39 s (80 k-points, 2 steps) on 16 vCPUs (AMD EPYC), summing to 91 s.", "r²SCAN+rVV10 single point with band energies, 2 runs (70 atoms, 18 k-points): 19 s (bands at 22 k-points) and 81 s (bands at 68 k-points) on 16 vCPUs (Intel Xeon).", "Together these used 67 vCPU-minutes."]}}